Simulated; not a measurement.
{"formula": "BaMnNiP2", "space_group": "I-4m2", "property": "band gap", "method": {"name": "HSE06, without phonons or spin–orbit coupling", "program": "dft", "known_error": "In our tests HSE06 and r²SCAN disagreed on which magnets are half-metals, as on Co₂MnSi and Co₂FeSi, and we have no test of one spin's gap against measurement."}, "notes": ["The run keeps the crystal's symmetry, so it could miss a gap that needs orbitals or charges to order.", "HSE06 exaggerates a metal's splitting of the spins, and can make a half-metal of one that really has no such gap, or no moments.", "The remaining notes are on the crystal's structure and ground state.", "r²SCAN can give a metal moments that are too large, or that the real one lacks, and can choose the wrong order."], "structure": {"cell": {"a": 3.93, "c": 12.578}, "sites": [["Ba", "2a", 0, 0, 0], ["Mn", "2c", 0, 0.5, 0.25], ["Ni", "2d", 0, 0.5, 0.75], ["P", "4e", 0, 0, 0.3469]], "relaxed_in": "r²SCAN", "starting_structure": "a calculated one from the Alexandria database"}, "values": {"band_gap_eV": 0.0, "gap_of_one_spin_eV": 0.98}, "ground_state": {"method": "r²SCAN", "program": "dft", "energy_above_hull_meV_per_atom": 42, "band_gap_eV": 0.0, "magnetic_order": "ferrimagnetic"}, "notes_on_the_results": {"notes": ["It is a half-metal in HSE06: the minority spin has a gap of 0.98 eV, with the Fermi level about 0.6 eV above the gap's lower edge.", "In r²SCAN it is a half-metal too."]}, "run_times": {"this_property": ["HSE06 single point with band energies (5 atoms, 147 k-points, bands at 10 k-points, spin-polarised): 31 s on 16 vCPUs (AMD EPYC).", "HSE06 single point (5 atoms, 147 k-points, spin-polarised): 23 s on 16 vCPUs (AMD EPYC).", "Together these used 14 vCPU-minutes."]}}